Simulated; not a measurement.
{"formula": "Li2Nb3Cl9", "space_group": "C2/m", "property": "relaxed structure and formation energy", "method": {"name": "r²SCAN", "program": "dft", "known_error": "On oxides and halides in our tests, it missed measured formation enthalpies by 0.07 eV per atom and volumes by 1% on average. Its competing phases and elements may have used any of our builds. Put on one zero, their energies agreed within 0.13 meV per atom in nine of ten, but about one magnetic run in fifty ended in another state."}, "notes": ["The hull is built from a list of measured and predicted phases of these elements, in the same method. Most of those were relaxed by a learned potential and then loosely by DFT, which in a few left the potential's cell as it was.", "In our tests the cohesive energies of 22 transition metals missed by 0.4 eV per atom on average, and a compound carries its elements' errors in proportion.", "A label such as Nb1 counts that element's sites, in the structure's order.", "The formation energy is relative to bcc Li, bcc Nb and Cl₂ molecules.", "Our list of phases has no other structure of this formula, so none was compared.", "The gap of a halide in r²SCAN is typically 25 to 35% too narrow, by our tests."], "caution": "Some of these results are doubtful; see the notes after them.", "structure": {"cell": {"a": 11.532, "b": 14.587, "c": 9.369, "beta": 114.4}, "sites": [["Li", "8j", 0.2539, 0.1397, 0.4465], ["Nb", "4i", 0.3953, 0, 0.1343], ["Nb", "8j", 0.1176, 0.4001, 0.1406], ["Cl", "4g", 0, 0.2646, 0], ["Cl", "4i", 0.2189, 0, 0.6657], ["Cl", "4i", 0.2577, 0, 0.3071], ["Cl", "8j", 0.0159, 0.3805, 0.3259], ["Cl", "8j", 0.2396, 0.1176, 0.9915], ["Cl", "8j", 0.2252, 0.2198, 0.6642]], "relaxed_in": "r²SCAN", "before_relaxation": {"source": "a guess, made by putting other elements into another crystal's structure, and relaxing or resizing it with learned potentials", "space_group": "C2/m", "cell": {"a": 10.206, "b": 15.366, "c": 9.287, "beta": 114.26}, "sites": [["Li", "8j", 0.2368, 0.1469, 0.4281], ["Nb", "4i", 0.3743, 0, 0.1262], ["Nb", "8j", 0.1293, 0.4056, 0.1463], ["Cl", "4g", 0, 0.2777, 0], ["Cl", "4i", 0.1912, 0, 0.6545], ["Cl", "4i", 0.2163, 0, 0.2953], ["Cl", "8j", 0.0048, 0.3874, 0.323], ["Cl", "8j", 0.2004, 0.1114, 0.9759], ["Cl", "8j", 0.2045, 0.2132, 0.6514]]}}, "values": {"formation_energy_eV_per_atom": -1.671, "energy_above_hull_meV_per_atom": 25, "cohesive_energy_eV_per_atom": 4.11, "band_gap_eV": 1.17, "gap_is_direct": true, "least_direct_gap_eV": 1.17, "density_g_per_cm3": 2.83, "volume_Å3_per_atom": 25.63, "magnetic_order": "none", "dimensions_of_bonding": 3, "is_polar": false, "nearest_neighbours_Å": {"Li–Cl": 2.35, "Nb–Cl": 2.44}, "neighbours": {"Li": "5 Cl (4 at 2.35 to 2.65 and 1 at 3.04 Å) [distorted LiCl₅ square pyramid]", "Nb1 and Nb2": "5 Cl at 2.44 to 2.70 Å and 4 Nb at 2.90 to 2.93 Å", "Cl1 and Cl5": "2 Nb at 2.44 to 2.45 Å (72 to 73° apart)", "Cl2": "2 Nb at 2.48 Å (72° apart) and 2 Li at 3.04 Å", "Cl3": "2 Li at 2.43 Å (114° apart) and 1 Nb at 2.70 Å", "Cl4": "2 Nb at 2.48 Å and 1 Li at 2.65 Å", "Cl6": "2 Li at 2.35 and 2.49 Å and 1 Nb at 2.64 Å"}, "shortest_distances_of_other_pairs_Å": {"Li–Li": 3.38, "Li–Nb": 3.57}, "lowest_mixture_of_other_formulas": [{"formula": "LiNb3Cl8", "space_group": "Cmce", "share_of_atoms": 0.857, "formation_energy_eV_per_atom": -1.634, "structure_is_from": "the Materials Project"}, {"formula": "LiCl", "space_group": "Fm-3m", "share_of_atoms": 0.143, "formation_energy_eV_per_atom": -2.071, "structure_is_from": "the Materials Project"}], "energy_above_that_mixture_meV_per_atom": 25}, "notes_on_the_results": {"notes": ["DFT reaches this structure both by itself and after a learned potential has taken the relaxation's first steps. No distortion of lower symmetry was looked for, except any that an order of spins or orbitals brings, so the crystal may be unstable against one.", "The crystal's relaxation moved far from the starting structure.", "Through its 5 Cl, Li shares a face with 1 Nb, edges with 2 Li, and corners with 4 Nb. Through its 5 Cl, Nb1 shares corners with 4 Li and 4 Nb (Nb–Cl–Nb 72 to 73°). Through its 5 Cl, Nb2 shares a face with 1 Li, and corners with 2 Li and 4 Nb (Nb–Cl–Nb 72 to 73°).", "No lower state came from starting with parallel or opposed spins.", "The band gap is direct, at Γ."]}, "run_times": {"relaxation_and_ground_state": ["The learned potential PET-MAD, first guess at the structure, which DFT may not use (28 atoms): 22 s on 4 vCPUs (AMD EPYC).", "r²SCAN single point, 4 runs (28 atoms): from 16 s to 24 s (both of those: 16 k-points, spin-polarised) on 16 vCPUs (Intel Xeon), summing to 80 s.", "r²SCAN single point (28 atoms, 12 k-points, light settings): 22 s on 4 vCPUs (Intel Xeon).", "r²SCAN relaxation, 3 runs (28 atoms): from 11 s (12 k-points, 2 steps) to 21 s (16 k-points, 7 steps) on 16 vCPUs (Intel Xeon), summing to 47 s.", "r²SCAN single point with band energies, 2 runs (28 atoms, 18 k-points): 12 s (bands at 5 k-points) and 23 s (bands at 44 k-points) on 16 vCPUs (Intel Xeon).", "Together these used 46 vCPU-minutes."]}}